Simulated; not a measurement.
{"formula": "VSe2", "space_group": "P6_3/mmc", "property": "Bader charges", "method": {"name": "r²SCAN+rVV10, with Bader's analysis of the density", "program": "our DFT code", "known_error": "In our tests on over 100 crystals, our DFT code's and VASP's mean charges of an element differed by 0.01 e in the median, and by about 0.3 e at most, in perchlorates, where our DFT code's match a calculation with all the electrons."}, "notes": ["A Bader charge is not an oxidation state: in a salt it's usually smaller, and in an alloy it also counts how the atoms share the space.", "Our own script averages the atoms' charges, and gives any maximum of the density on a bond between two like atoms of a non-metal or metalloid to those atoms.", "The remaining notes are on the crystal's structure and ground state.", "Without a U, the gap in r²SCAN+rVV10 of a compound with moments on an open d shell can be several times too narrow.", "r²SCAN+rVV10 can choose the wrong magnetic order, or give one to a crystal that really has none."], "structure": {"cell": {"a": 3.338, "c": 12.753}, "sites": [["V", "2b", 0, 0, 0.25], ["Se", "4f", "1/3", "2/3", 0.1261]], "relaxed_in": "r²SCAN+rVV10", "starting_structure": "a calculated one from the Open Quantum Materials Database"}, "values": {"mean_charges_e": {"V": 1.36, "Se": -0.68}, "mean_basin_volumes_Å3": {"V": 9.9, "Se": 25.8}}, "ground_state": {"method": "r²SCAN+rVV10", "program": "our DFT code", "energy_above_hull_meV_per_atom": 6, "magnetic_order": "antiferromagnetic"}, "run_times": {"this_property": ["Our DFT code, r²SCAN+rVV10 single point with Bader charges (6 atoms, 363 k-points, spin-polarised): 48 s on 4 vCPUs (AMD EPYC)."]}}